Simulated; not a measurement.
{"formula": "CaHgTi2O6", "space_group": "C2/c", "property": "orbital make-up of the electronic states", "method": {"name": "r²SCAN, with Löwdin's projections of the states", "program": "our DFT code", "known_error": "In our tests on 61 crystals, our DFT code and VASP agreed within 0.05 eV on a centre and 1 point on a share nine times in ten, but another choice of orbitals often changes a share by 10 to 60% of itself, and typically moves a centre by 0.1 eV, or by 0.3 for an early metal's d and 0.7 for a metal's p."}, "notes": ["Our DFT code projects the states on free atoms' orbitals, made orthogonal by Löwdin's method, and our own script averages over energy, so counts and shares are approximate.", "A shell's centre is the mean energy of the middle 80% of its filled states, over all its element's atoms, and its marks are the means around their 10% and 90% points. Its count includes its share of the bonds, so a formally empty shell has one too.", "What a shell has below the lowest energy that is counted, as in the 2s bands of N, O and F, is left out, so its count can be short.", "Energies are from the valence-band top, and states are counted down to −12 eV, or −17 for Hg 5d. A shell may have gaps between its marks, so its centre is a mean and needn't be a level. Weight in a distant band can pull a mark far out, and the centre too.", "The shares of the highest filled and the lowest empty state are means over any states that are degenerate with them. Those within 0.3 eV can differ, since a flatter band nearby can outweigh that state.", "The empty d shell of Ca is projected on for the shares, and not for the counts.", "The d shell of Ca is wide enough to take in part of the neighbours' states, so its weight in the filled states can be too high.", "These states are calculated without spin–orbit coupling, which would split Hg 5d.", "The remaining notes are on the crystal's structure and ground state.", "In a wide-gap oxide of Ti, V, Nb, Ta, Mo or W, the gap in r²SCAN is typically 0 to 15% below the measured edge of absorption, by our tests."], "caution": "Some of these results are doubtful; see the notes after them.", "structure": {"cell": {"a": 9.544, "b": 10.654, "c": 6.253, "beta": 115.11}, "sites": [["Ca", "4e", 0, 0.092, 0.25], ["Hg", "4e", 0, 0.7527, 0.25], ["Ti", "8f", 0.1544, 0.4235, 0.2013], ["O", "8f", 0.1131, 0.2581, 0.1102], ["O", "8f", 0.1129, 0.4554, 0.4624], ["O", "8f", 0.1411, 0.0665, 0.662]], "relaxed_in": "r²SCAN", "starting_structure": "a calculated one from the Alexandria database"}, "values": {"filled_shells": {"Hg 5d": {"electrons_per_atom": 9.7, "centre_eV": -5.02, "lower_mark_eV": -5.8, "upper_mark_eV": -2.6}, "Ti 3d": {"electrons_per_atom": 2.0, "centre_eV": -2.57, "lower_mark_eV": -3.9, "upper_mark_eV": -1.0}, "O 2p": {"electrons_per_atom": 5.0, "centre_eV": -1.84, "lower_mark_eV": -3.9, "upper_mark_eV": -0.3}}, "shares_within_0.3_eV_of_the_valence_band_top_percent": {"O 2p": 87, "Hg 5d": 6, "Ti 3d": 3, "Ca 3d": 1, "the rest": 3}, "shares_within_0.3_eV_of_the_conduction_band_bottom_percent": {"Ti 3d": 22, "O 2p": 16, "Hg 5d": 5, "Ca 3d": 1, "the rest": 56}, "shares_of_the_highest_filled_state_percent": {"O 2p": 83, "Hg 5d": 8, "Ti 3d": 5, "the rest": 4}, "shares_of_the_lowest_empty_state_percent": {"O 2p": 18, "Hg 5d": 7, "Ti 3d": 6, "Ca 3d": 2, "the rest": 67}}, "ground_state": {"method": "r²SCAN", "program": "our DFT code", "energy_above_hull_meV_per_atom": 55, "magnetic_order": "none"}, "notes_on_the_results": {"notes": ["The rest of the states lies in shells that aren't named, such as most elements' outer s, or in no orbital, as between the atoms. At the conduction-band bottom it is so large that the named shells are a poor description. Most metals' empty p shells aren't projected on, so their neighbours' counts and shares take in part of that weight."]}, "run_times": {"this_property": ["Our DFT code, r²SCAN single point with density of states, 2 runs (20 atoms, 80 k-points, 810-point k-mesh for the density of states): 55 to 59 s each on 16 vCPUs (Intel Xeon).", "Of these, the runs added for the analysis of the shells (methods run: r²SCAN) used 15 vCPU-minutes.", "Of these, the runs added for the analysis of the band edges (methods run: r²SCAN) used 16 vCPU-minutes.", "A calculation may also rest on runs that weren't added for it."]}}